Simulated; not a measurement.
{"formula": "Sr6Sb2O11", "space_group": "P1", "property": "refractive index and optical absorption", "method": {"name": "r²SCAN by independent particles, moved to HSE06's gap, without excitons, local fields, phonons or spin–orbit coupling", "program": "dft", "known_error": "In our tests on 54 crystals with direct gaps over 1.2 eV, it missed the refractive index measured below the gap by 3% on average, while Abbe numbers were about a quarter too high, and absorption near the edge was often only half the measured."}, "notes": ["If p, d or f levels of Sb form a band edge, spin–orbit coupling mixes them, which can brighten a weak or forbidden transition, though not one that parity forbids, and can shrink the spread between polarisations.", "The remaining notes are on the crystal's structure and ground state.", "The gap in r²SCAN is typically 20 to 30% too narrow, by our tests."], "structure": {"cell": {"a": 5.948, "b": 5.956, "c": 19.38, "alpha": 90.85, "beta": 97.53, "gamma": 119.75}, "sites": [["Sr", "1a", 0, 0, 0], ["Sr", "1a", 0.0392, 0.9558, 0.1911], ["Sr", "1a", 0.1369, 0.519, 0.6911], ["Sr", "1a", 0.1825, 0.049, 0.374], ["Sr", "1a", 0.2415, 0.5969, 0.8732], ["Sr", "1a", 0.4626, 0.6796, 0.2881], ["Sr", "1a", 0.5185, 0.2337, 0.7873], ["Sr", "1a", 0.5602, 0.7243, 0.4702], ["Sr", "1a", 0.6227, 0.3133, 0.97], ["Sr", "1a", 0.7038, 0.2698, 0.1612], ["Sr", "1a", 0.7927, 0.8704, 0.6611], ["Sr", "1a", 0.905, 0.4214, 0.4997], ["Sb", "1a", 0.2708, 0.6344, 0.0805], ["Sb", "1a", 0.3496, 0.0704, 0.5805], ["Sb", "1a", 0.8173, 0.3566, 0.3305], ["Sb", "1a", 0.881, 0.9134, 0.8306], ["O", "1a", -0.0014, 0.629, 0.2664], ["O", "1a", 0.0463, 0.7874, 0.7669], ["O", "1a", 0.0827, 0.2792, 0.1107], ["O", "1a", 0.1583, 0.4793, 0.3929], ["O", "1a", 0.2342, 0.1501, 0.8846], ["O", "1a", 0.2932, 0.2042, 0.6628], ["O", "1a", 0.3262, 0.4988, 0.9984], ["O", "1a", 0.3493, 0.7383, 0.581], ["O", "1a", 0.405, 0.2559, 0.4988], ["O", "1a", 0.4121, 0.9901, 0.0505], ["O", "1a", 0.4697, 0.236, 0.2685], ["O", "1a", 0.5325, 0.676, 0.7736], ["O", "1a", 0.5325, 0.769, 0.1625], ["O", "1a", 0.6381, 0.0723, 0.3927], ["O", "1a", 0.709, 0.0308, 0.8947], ["O", "1a", 0.7338, 0.239, 0.61], ["O", "1a", 0.7629, 0.6032, 0.3874], ["O", "1a", 0.8433, 0.6369, 0.8935], ["O", "1a", 0.8846, 0.1182, 0.2757], ["O", "1a", 0.9206, 0.1954, 0.77], ["O", "1a", 0.9388, 0.6348, 0.0804], ["O", "1a", 0.9659, 0.8546, 0.5501]], "relaxed_in": "r²SCAN", "starting_structure": "a guess, made by putting other elements into another crystal's structure, and relaxing or resizing it with learned potentials"}, "values": {"refractive_index_at_long_wavelengths": 1.82, "electronic_permittivity": 3.31, "refractive_index_at_589_nm": 1.85, "refractive_index_at_589_nm_by_polarisation": {"at 3° from b": 1.84, "at 33° from a": 1.84, "nearly perpendicular to the ab plane": 1.86}, "birefringence_at_long_wavelengths": 0.015, "birefringence_at_589_nm": 0.016, "abbe_number": 42, "onset_of_direct_absorption_at_1_per_μm_eV": 4.86, "onset_above_band_gap_eV": 0.55, "onset_of_direct_absorption_at_10_per_μm_eV": 5.6, "direct_absorption_at_589_nm_per_μm": 0, "efficiency_of_an_ideal_solar_cell_0.5_μm_thick_by_direct_absorption_percent": 0.0}, "ground_state": {"method": "r²SCAN", "program": "dft", "energy_above_hull_meV_per_atom": 0, "magnetic_order": "none"}, "notes_on_the_results": {"notes": ["Every transition is moved up by 1.03 eV, which makes the least direct gap 4.38 eV, as in HSE06. The band gap in HSE06 is 4.31 eV, and without phonons nothing is absorbed between the two.", "The transition across r²SCAN's least direct gap, at Γ, is weak: its Kane energy 2|p|²/m is 0.02 eV, as a mean over polarisations. That is summed over the 2 transitions within about 0.03 eV of the lowest. The first transition at that point whose mean Kane energy is 1 eV or more lies 0.48 eV higher.", "Direct absorption that is under 1 per μm, but can still matter in a thick piece, begins at the least direct gap of 4.38 eV.", "Some polarisation reaches 1 per μm at 4.82 eV, and at 4.91 eV all of them do, a spread of 0.09 eV. The first polarisation lies at 19° from b and the last at 19° from c, 83° apart.", "Up to 11 eV, the mean ε₂, smoothed by 0.1 eV, has a peak of 4.7 at 10.0 eV.", "The onsets share the error of HSE06's gap. In our tests on crystals other than halides to which it gave 4 to 6 eV, HSE06 missed 14 measured band gaps by 0.4 eV on average, nearly always too narrow, and 28 edges of absorption by as much, either way."]}, "run_times": {"this_property": ["HSE06 single point with band energies (38 atoms, 16 k-points, bands at 5 k-points): 56 s on 32 vCPUs (AMD EPYC).", "r²SCAN single point with independent-particle optics (38 atoms, 40 k-points, 20-point k-mesh for the optics, 338 bands, k·p interpolation between the k-points): 89 s on 16 vCPUs (AMD EPYC).", "r²SCAN single point with independent-particle optics (38 atoms, 40 k-points, 1 k-point for the optics, 122 empty bands): 57 s on 16 vCPUs (AMD EPYC).", "Together these used 69 vCPU-minutes."]}}